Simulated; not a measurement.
{"formula": "NaClF2", "space_group": "R-3m", "property": "band gap", "method": {"name": "HSE06, without phonons or spin–orbit coupling, but for the values that name the coupling", "program": "dft"}, "notes": ["Coordinates of k are in the reciprocal axes of the conventional cell."], "values": {"band_gap_eV": 4.2, "gap_type": "indirect", "valence_top_at": "Γ", "conduction_bottom_at": "zone-boundary point k = (0, 0, 1.5)", "least_direct_gap_eV": 4.28, "least_direct_gap_at": "zone-boundary point k = (0, 0, 1.5)", "band_gap_with_spin_orbit_eV": 4.16}, "structure": {"cell": {"a": 3.684, "c": 17.119}, "sites": [["Na", "3a", 0, 0, 0], ["Cl", "3b", 0, 0, 0.5], ["F", "6c", 0, 0, 0.3899]], "relaxed_in": "r²SCAN", "starting_structure": "a calculated one from the Open Quantum Materials Database"}, "ground_state": {"method": "r²SCAN", "program": "dft", "energy_above_hull_meV_per_atom": 9, "band_gap_eV": 2.79, "magnetic_order": "none"}, "notes_on_the_results": {"notes": ["The gap with spin–orbit coupling is HSE06's, less the 0.04 eV that the coupling takes from the gap in r²SCAN on this structure."], "on_the_method": {"known_error": "In our tests on ten ionic halides to which it gave 4 to 6 eV, HSE06 was 1.1 to 2.6 eV narrower than the measured band gap."}}, "run_times": {"this_property": ["HSE06 single point with band energies (4 atoms, 196 k-points, bands at 2 k-points): 9 s on 16 vCPUs (Intel Xeon).", "r²SCAN+SOC single point with band energies (4 atoms, 196 k-points, with a search for the band edges over many further k-points): 8 s on 4 vCPUs (Intel Xeon).", "Together these used 2.9 vCPU-minutes.", "Of these, the runs added for a study of the band edges with spin–orbit coupling (methods run: r²SCAN+SOC) used 32 vCPU-seconds.", "A calculation may also rest on runs that weren't added for it."]}}